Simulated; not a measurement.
{"formula": "BaF2", "space_group": "Fm-3m", "property": "effective masses", "method": {"name": "r²SCAN without spin–orbit coupling or phonons, as the bare bands' conductivity masses, averaged over each edge's carriers at 300 K", "program": "The DFT code and BoltzTraP2 26.3.1", "known_error": "We have no test on bands as narrow as its holes', whose masses depend strongly on the functional, and whose real carriers often hop as small polarons, while in our tests the electrons' masses of 12 semiconductors were 8% off HSE06's."}, "notes": ["The distance to the next band is the least at one k-point, among the states within 0.1 eV of the edge.", "Coordinates of k are in the reciprocal axes of the conventional cell.", "The remaining notes are on the crystal's structure and ground state.", "The gap of a halide in r²SCAN is typically 25 to 35% too narrow, by our tests."], "caution": "Some of these results are doubtful; see the notes after them.", "values": {"electron_mass_mₑ": 0.51, "electron_density_of_states_mass_mₑ": 0.51, "effective_density_of_conduction_states_at_300_K_per_cm3": 9.1e+18, "conduction_bottom_at": "Γ", "distance_to_the_next_conduction_band_eV": 2.43, "hole_mass_mₑ": 4.7, "hole_density_of_states_mass_mₑ": 25, "effective_density_of_valence_states_at_300_K_per_cm3": 3.1e+21, "valence_top_at": "near k = (0.47, 0.47, 0)", "distance_to_the_next_valence_band_eV": 0.0}, "structure": {"cell": {"a": 6.195}, "sites": [["Ba", "4a", 0, 0, 0], ["F", "8c", 0.25, 0.25, 0.25]], "relaxed_in": "r²SCAN", "starting_structure": "a calculated one from the Open Quantum Materials Database"}, "ground_state": {"method": "r²SCAN", "program": "dft", "energy_above_hull_meV_per_atom": 0, "magnetic_order": "none"}, "notes_on_the_results": {"notes": ["A check of the slopes at some points suggests that the interpolation makes the holes about 7% too light.", "The remaining notes are on the crystal's structure and ground state.", "The crystal's relaxation began in space group C2/m with 3 atoms in the primitive cell, and ended within 0.03 Å of the higher symmetry of space group Fm-3m."]}, "run_times": {"this_property": ["r²SCAN single point with band energies, 5 runs (3 atoms, 144 k-points): from 7 s (bands at 320 k-points) to 12 s (bands at 261 k-points) on 4 vCPUs (AMD EPYC), summing to 45 s.", "BoltzTraP2, band interpolation and Boltzmann transport (3 atoms, 6 bands, 683 irreducible k-points): 18 s on 4 vCPUs (Intel Xeon).", "Together these used 4.2 vCPU-minutes."]}}